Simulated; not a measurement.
{"formula": "Cs3BrCl2", "space_group": "P-3m1", "property": "electric field gradients and quadrupole couplings", "method": {"name": "r²SCAN+rVV10", "program": "dft", "known_error": "In our tests on 74 crystals, 83 quadrupole couplings of various elements lay typically 10% from the measured ones, and within 25% four times in five, though small ones can be far off."}, "notes": ["The gradients are for atoms at rest. Vzz is the tensor's principal value of largest size. A coupling is the size of eQVzz/h, for the isotope's tabulated quadrupole moment Q (Stone, IAEA, INDC(NDS)-0833, 2021). A site's number counts its element's sites in the structure's order.", "The remaining notes are on the crystal's structure and ground state.", "The gap of a halide in r²SCAN+rVV10 is typically 25 to 35% too narrow, by our tests."], "values": {"sites": {"Cs1": {"Vzz_1e21_V_per_m2": 1.33, "asymmetry": 0.0, "isotope": "133Cs", "quadrupole_coupling_size_MHz": 0.11, "highest_NQR_line_MHz": 0.024}, "Cs2": {"Vzz_1e21_V_per_m2": -0.47, "asymmetry": 0.0, "isotope": "133Cs", "quadrupole_coupling_size_MHz": 0.039, "highest_NQR_line_MHz": 0.008}, "Br": {"Vzz_1e21_V_per_m2": 0.73, "asymmetry": 0.0, "isotope": "79Br", "quadrupole_coupling_size_MHz": 5.48, "highest_NQR_line_MHz": 2.74}, "Cl": {"Vzz_1e21_V_per_m2": -0.134, "asymmetry": 0.0, "Vzz_axis": "along c", "isotope": "35Cl", "quadrupole_coupling_size_MHz": 0.264, "highest_NQR_line_MHz": 0.132}}}, "structure": {"cell": {"a": 4.965, "c": 12.155}, "sites": [["Cs", "1a", 0, 0, 0], ["Cs", "2d", "1/3", "2/3", 0.3221], ["Br", "1b", 0, 0, 0.5], ["Cl", "2d", "1/3", "2/3", 0.839]], "relaxed_in": "r²SCAN+rVV10", "starting_structure": "a calculated one from the Open Quantum Materials Database"}, "ground_state": {"method": "r²SCAN+rVV10", "program": "dft", "energy_above_hull_meV_per_atom": 41, "magnetic_order": "none"}, "notes_on_the_results": {"notes": ["By Löwdin's projections, Cl's p orbital along the axis of Vzz holds 1.84 electrons, and the two across it 1.83 each on average. These counts move charge from anions to cations, so they compare only between sites with like neighbours, and to about 0.03 electron. In our tests an imbalance of under 0.2 electron followed the gradient poorly."]}, "run_times": {"this_property": ["r²SCAN+rVV10 single point with electric field gradients (6 atoms, 144 k-points): 19 s on 4 vCPUs (Intel Xeon).", "r²SCAN+rVV10 single point (6 atoms, 144 k-points): 22 s on 4 vCPUs (Intel Xeon).", "Together these used 2.7 vCPU-minutes."]}}